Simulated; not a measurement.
{"material": "amorphous AlBO₃ on 4H-SiC", "family": "amorphous insulators on GaN and silicon carbide", "design": {"channel": "4H-SiC", "host": "Al", "guest": "B", "share": 0.5, "nitrogen": 0}, "what": "band alignment of amorphous AlBO₃ on 4H-SiC(0001)", "method": "The line-up is the mean of 10 stacks in r²SCAN, and the insulator's edges are the median of 6 vibrating cells in dielectric-dependent PBE0. All were quenched with the learned potential PET-MAD. The channel's edges are HSE06's, with spin–orbit coupling. The code is our DFT code, but for the channel's lattice and spin–orbit shift and the permittivity, which are VASP's. The interfaces are abrupt, with no interlayer. A stack has a gap if r²SCAN gives it over 0.3 eV at its one k-point. The others are averaged in, and the barriers are unsound if they are the majority. The optical permittivity is from r²SCAN in VASP.", "check_against_measurements": {"summary": "Barriers for holes were compared with 18 photoemission values from three groups, mostly of simple oxides on GaN. A change of insulator within one group's values was 0.63 eV off, against 1.03 eV for predicting no change, but among the metal oxides alone it was hardly better than predicting no change. Barriers for electrons failed the same check (1.6 eV off, no better than no change), and oxynitrides, the interface's own dipole and the other properties are unchecked.", "properties": {"barrier for holes": {"bar": "missed, with an error in a change of 0.63 eV, where 0.5 was allowed and predicting no change gives 1.03", "least_change_taken_as_resolved": "0.65 eV"}}, "failed": {"barrier for electrons": "an error in a change of 1.63 eV, against a bar of 0.50 and 1.60 for predicting no change"}}, "known_limit": "Against 12 measured cases on GaN and SiC, ten of this method's conduction edges were within about 0.8 eV, as often high as low. MgO's was about 3 eV too low, and that of an oxide of Al and Ti 1.5 eV too high. So a change in the barrier for electrons between insulators was no better than predicting none.", "caveats": ["By our own rule, a cell is partly crystallised if its cations' strongest Bragg peak is over half a perfect crystal's. Glassy ones have 0.15 to 0.4 of it, and some lie between.", "The hybrid's gaps of these glasses can miss those of real films by about 2 eV either way. Silica's is 9.9 eV against a measured 8.9 (Afanas'ev and Stesmans, 2000), and MgO's barriers on GaN are 2.3 eV for holes and 0.1 for electrons, against a measured 1.2 and 2.8 (Supardan and colleagues, 2019)."], "against_photoemission": "This very pair wasn't compared. In the check's Al₂O₃ on 4H-SiC, the insulator's conduction edge over the channel's valence edge is 0.82 eV below one group's measured value, and the barrier for holes is 0.71 eV above one group's measured value. In the check's Al₂Hf₂O₇ on 4H-SiC, the insulator's conduction edge over the channel's valence edge is 0.24 eV below one group's measured value, and the barrier for holes is 1.01 eV above one group's measured value. This design may miss by another amount.", "percent_of_stacks_with_a_gap": 100.0, "channel_gap_ev": 3.137, "values": {"electron_barrier_ev": 1.786, "hole_barrier_ev": 3.56, "insulator_gap_ev": 8.483, "density_g_cm3": 2.265, "optical_permittivity": 2.307}, "standard_errors_of_sampling": {"electron_barrier_ev": 0.191, "hole_barrier_ev": 0.19, "insulator_gap_ev": 0.072, "density_g_cm3": 0.03, "optical_permittivity": 0.025}, "partly_crystallised_but_counted_with_the_rest": {"stacks": "0 of 10", "cells_of_the_glass": "0 of 6"}, "definitions": "The barrier for holes is the channel's valence edge less the insulator's, and that for electrons is the insulator's conduction edge less the channel's. By our own rule, the glass's valence edge passes over one filled level for every 20 anions, which in oxides usually puts it 0.2 to 0.7 eV under the highest, and with nitrogen can put it further. Its conduction edge passes over up to as many empty levels that are spread over fewer than ten atoms.", "run_times": ["r²SCAN and HSE06 on the channel's crystal in our DFT code (8 atoms): 8 s on 16 vCPUs (Intel Xeon).", "melt, quench and vibrations of the glass with PET-MAD, 6 runs (130 atoms): 977 to 2,703 s each on 4 vCPUs (AMD EPYC, Intel Xeon).", "r²SCAN relaxation of the glass in our DFT code, 6 runs (130 atoms): 220 to 573 s each on 16 vCPUs (AMD EPYC, Intel Xeon).", "levels of the glass in our DFT code, once with HSE06 and twice with dielectric-dependent PBE0, 6 runs (130 atoms): 246 to 554 s each on 16 vCPUs (AMD EPYC, Intel Xeon).", "melt and quench of the insulator on the channel with PET-MAD, 10 runs (300 atoms): 1,374 to 2,639 s each on 16 vCPUs (AMD EPYC, Intel Xeon).", "r²SCAN relaxation of the stack in our DFT code, 10 runs (396 atoms): 157 to 481 s each on 16 vCPUs (AMD EPYC, Intel Xeon)."]}